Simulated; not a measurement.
{"formula": "K2TeO3", "space_group": "P-3", "property": "band gap under pressure", "method": {"name": "r²SCAN, from cells of slightly less and more volume with the shape and atoms relaxed, at 0 K", "program": "dft", "known_error": "In our tests of r²SCAN on nine mostly stiff crystals without moments, the gap's dE/d ln V was on average 1.0 eV from the measured one and its dE/dP 7 meV per GPa, though a soft crystal's error per GPa can be many times that."}, "notes": ["The slopes leave out spin–orbit coupling, which can change them.", "The remaining notes are on the crystal's structure and ground state.", "The gap in r²SCAN is typically 20 to 30% too narrow, by our tests."], "caution": "Some of these results are doubtful; see the notes after them.", "values": {"gap_slope_with_pressure_meV_per_GPa": -12.6, "gap_slope_with_log_volume_eV": 0.34, "least_direct_gap_slope_with_log_volume_eV": -0.22, "hydrostatic_bulk_modulus_GPa": 26.9}, "structure": {"cell": {"a": 6.293, "c": 7.045}, "sites": [["K", "1a", 0, 0, 0], ["K", "1b", 0, 0, 0.5], ["K", "2d", "1/3", "2/3", 0.1211], ["Te", "2d", "1/3", "2/3", 0.6419], ["O", "6g", 0.1058, 0.3792, 0.7635]], "relaxed_in": "r²SCAN", "starting_structure": "a measured one from the Crystallography Open Database"}, "ground_state": {"method": "r²SCAN", "program": "dft", "energy_above_hull_meV_per_atom": 0, "band_gap_eV": 3.91, "band_gap_with_spin_orbit_eV": 3.91, "magnetic_order": "none"}, "notes_on_the_results": {"notes": ["With 2% less and more volume (steps of 0.02 in ln V), and the shape and atoms relaxed, the pressure changes by +0.57 and −0.51 GPa, which is a bulk modulus of 26.9 GPa. Each 1% of volume changes a by 0.26% and c by 0.48%.", "The r²SCAN gap changes by −7 meV when squeezed and by +7 meV when stretched, so dE/d ln V is 0.34 eV and dE/dP is −12.6 meV per GPa.", "The least direct gap changes by +4 meV when squeezed and by −4 meV when stretched, so its dE/d ln V is −0.22 eV and its dE/dP is 8.1 meV per GPa.", "A slope of under 1 eV in the volume is within the method's error, so even its sign is unsure."]}, "run_times": {"this_property": ["r²SCAN relaxation in a fixed cell, 5 runs (12 atoms, 180 k-points): from 6 s (1 step) to 17 s (5 steps) on 16 vCPUs (AMD EPYC), summing to 51 s.", "r²SCAN single point with band energies, 3 runs (12 atoms, 4×4×4 k-mesh, bands at 41 k-points): 11 to 13 s each on 4 vCPUs (AMD EPYC), summing to 35 s.", "Together these used 16 vCPU-minutes."]}}